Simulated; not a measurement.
{"formula": "Cu2As2O7", "space_group": "C2/m", "property": "phonon spectrum", "method": {"name": "harmonic phonons by finite displacements in r²SCAN", "program": "Our DFT code for the forces and phonopy 4.13 for the interpolation, with our own scripts for the force constants and sums", "known_error": "In our tests of r²SCAN, 11 of 136 crystals with a measured structure had an imaginary mode, and in 7 crystals whose lowest mode was at 20i to 73i cm⁻¹, VASP's lay within 9 cm⁻¹ of it."}, "notes": ["The force constants are from frozen waves at 9 distinct wavevectors, on a superlattice that is at least 10 Å across.", "The LO–TO splitting is from Born charges and ε∞ found by perturbation theory in our DFT code with PBEsol+U, on the crystal as relaxed in PBEsol+U, with a U of 7 eV on Cu, so the longitudinal modes and the highest frequency are less sure than the rest.", "The optical frequencies at Γ are without the shift of the longitudinal modes.", "The zone's boundary is listed only where a wave doubles the cell.", "The dispersion's lines are in the reciprocal axes of the conventional cell, and run from Γ up to the wave that doubles the primitive cell. A point with * is interpolated, which is least sure for the lowest branches, and can make a real mode imaginary. At ζ = 0 the longitudinal modes have their shift for that direction.", "A negative frequency is an imaginary one.", "Wavevectors q are in the reciprocal axes of the conventional cell. After ≡ comes the shortest equivalent one.", "The remaining notes are on the crystal's structure and ground state.", "A real form can lie above another if it is made at high pressure or temperature. DFT can also misrank two forms, as r²SCAN puts rutile above anatase, and hcp Co above bcc.", "r²SCAN can choose the wrong magnetic order, or give one to a crystal that really has none."], "caution": "Some of these results are doubtful; see the notes after them.", "values": {"has_imaginary_modes": true, "most_imaginary_frequency_cm-1": -90, "most_imaginary_at": "q = (0, 0, 1/2)", "highest_frequency_cm-1": 1020, "optical_frequencies_at_gamma_cm-1": [-77, -56, 64, 109, 138, 150, 168, 177, 249, 262, 270, 272, 275, 289, 308, 342, 371, 405, 409, 420, 478, 479, 507, 764, 829, 838, 869, 873, 880, 957], "highest_longitudinal_frequency_at_gamma_cm-1": 1020, "frequencies_at_zone_boundary_cm-1": {"q = (0, 0, 1/2)": [-90, -36, 74, 81, 90, 91, 117, 172, 189, 202, 211, 227, 245, 248, 262, 273, 284, 296, 351, 353, 359, 400, 425, 486, 505, 527, 782, 823, 866, 868, 872, 919, 968], "q = (1/2, 1/2, 1/2)": [-74, -34, 69, 71, 95, 106, 113, 129, 166, 189, 212, 231, 240, 250, 260, 268, 307, 316, 335, 356, 395, 405, 441, 462, 510, 516, 765, 834, 852, 866, 873, 911, 972], "q = (1, 0, 0) ≡ (0, 1, 0)": [-69, 39, 61, 89, 91, 104, 121, 168, 183, 196, 201, 222, 222, 259, 274, 287, 289, 322, 332, 338, 344, 377, 427, 490, 507, 548, 770, 846, 851, 851, 894, 910, 966], "q = (1, 0, 1/2)": [-67, -59, 69, 70, 75, 91, 98, 120, 145, 160, 161, 241, 264, 272, 274, 280, 287, 303, 352, 378, 399, 399, 421, 488, 495, 501, 778, 826, 849, 856, 880, 897, 971], "q = (1/2, 1/2, 0)": [-66, -62, 66, 67, 86, 102, 115, 123, 168, 199, 214, 216, 235, 253, 267, 293, 303, 318, 322, 349, 388, 404, 453, 477, 486, 536, 793, 817, 851, 864, 878, 903, 984]}, "dispersion_cm-1": {"(ζ, 0, 0)": {"ζ = 0": [-77, -53, 0, 0, 0, 63, 115, 138, 150, 168, 177, 249, 262, 270, 272, 275, 293, 316, 342, 371, 405, 409, 477, 478, 479, 507, 814, 829, 841, 869, 873, 880, 1000], "ζ = 1/2*": [-61, -55, 66, 66, 80, 96, 118, 124, 152, 184, 199, 223, 257, 268, 279, 284, 298, 315, 333, 355, 373, 396, 449, 486, 495, 528, 792, 831, 851, 853, 883, 896, 987], "ζ = 1": [-69, 39, 61, 89, 91, 104, 121, 168, 183, 196, 201, 222, 222, 259, 274, 287, 289, 322, 332, 338, 344, 377, 427, 490, 507, 548, 770, 846, 851, 851, 894, 910, 966]}, "(0, ζ, 0)": {"ζ = 0": [-74, -56, 0, 0, 0, 63, 109, 138, 150, 177, 186, 249, 262, 271, 272, 275, 289, 308, 342, 371, 409, 418, 420, 478, 479, 545, 764, 829, 838, 873, 880, 941, 957], "ζ = 1/2*": [-69, -49, 28, 80, 83, 102, 127, 129, 160, 171, 222, 232, 234, 251, 265, 291, 295, 316, 331, 353, 379, 400, 424, 486, 495, 547, 766, 837, 841, 865, 882, 931, 961], "ζ = 1": [-69, 39, 61, 89, 91, 104, 121, 168, 183, 196, 201, 222, 222, 259, 274, 287, 289, 322, 332, 338, 344, 377, 427, 490, 507, 548, 770, 846, 851, 851, 894, 910, 966]}, "(0, 0, ζ)": {"ζ = 0": [-77, -32, 0, 0, 0, 63, 114, 138, 150, 168, 177, 262, 270, 272, 275, 283, 296, 318, 342, 371, 405, 409, 422, 478, 479, 507, 787, 829, 869, 873, 880, 908, 964], "ζ = 1/4": [-86, -32, 51, 64, 81, 103, 114, 120, 159, 187, 205, 250, 255, 261, 268, 279, 283, 328, 336, 365, 374, 405, 422, 483, 494, 518, 786, 824, 868, 872, 873, 913, 966], "ζ = 1/2": [-90, -36, 74, 81, 90, 91, 117, 172, 189, 202, 211, 227, 245, 248, 262, 273, 284, 296, 351, 353, 359, 400, 425, 486, 505, 527, 782, 823, 866, 868, 872, 919, 968]}}, "density_of_states": {"bin_width_cm-1": 100, "percent_of_modes": [11, 14, 19, 14, 10, 4, 0, 3, 13, 5, 0], "percent_imaginary": 6.0}, "mean_frequency_cm-1": null, "zero_point_energy_meV_per_atom": null, "vibrational_entropy_J_per_K_mol_atoms": null, "isochoric_heat_capacity_J_per_K_mol_atoms": null}, "structure": {"cell": {"a": 7.231, "b": 8.247, "c": 4.89, "beta": 111.35}, "sites": [["Cu", "4g", 0, 0.3136, 0], ["As", "4i", 0.2061, 0, 0.4049], ["O", "2c", 0, 0, 0.5], ["O", "4i", 0.3982, 0, 0.7334], ["O", "8j", 0.2072, 0.1676, 0.2158]], "relaxed_in": "r²SCAN", "starting_structure": "a measured one from the Crystallography Open Database"}, "ground_state": {"method": "r²SCAN", "program": "our DFT code", "energy_above_hull_meV_per_atom": 12, "magnetic_order": "antiferromagnetic"}, "notes_on_the_results": {"notes": ["There are imaginary modes at 9 of the 9 wavevectors that were calculated. The lowest calculated mode is 90i cm⁻¹ at q = (0, 0, 1/2). It has 75% of its kinetic energy on O and 23% on Cu. O moves furthest. So the crystal would distort at 0 K, unless zero-point motion prevents it. Heat can make such a structure stable, which harmonic phonons can't show.", "The sums over the modes don't count as values, since they need every mode to be real. With every imaginary mode, which is 6.0% of all, taken as a real one of the same size, the sums over the zone give a mean frequency of 382 cm⁻¹, a zero-point energy of 71.1 meV per atom, and at 298 K an entropy of 21.9 and a heat capacity of 18.4 J/(K·mol of atoms). The lowest gap in the spectrum runs from 548 to 764 cm⁻¹.", "The forces are those of its calculated antiferromagnetic order at 0 K.", "The remaining notes are on the crystal's structure and ground state.", "Another structure of this formula, a measured one (COD 4505377) in space group C2/c, lies 10 meV per atom below the crystal.", "Without a U, the gap in r²SCAN of a compound with moments on an open d shell can be several times too narrow."]}, "run_times": {"this_property": ["Our DFT code, r²SCAN single point, 127 runs (spin-polarised): from 11 s (22 atoms, 96 k-points) to 4.3 min (88 atoms, 24 k-points) on 16 vCPUs, summing to 2.6 h.", "Our DFT code, PBEsol+U single point, 4 runs (22 atoms, spin-polarised): from 9 s (20 k-points, light settings) to 20 s (40 k-points) on 4 vCPUs (AMD EPYC), summing to 59 s.", "Our DFT code, PBEsol+U single point (22 atoms, 144 k-points, spin-polarised): 16 s on 16 vCPUs (AMD EPYC).", "Our DFT code, PBEsol+U search for the lowest filling of the orbitals, 2 runs (22 atoms, 12 k-points, spin-polarised, light settings): 7 to 14 s each on 4 vCPUs (AMD EPYC).", "Our DFT code, PBEsol+U relaxation (22 atoms, 40 k-points, spin-polarised, 7 steps): 14 s on 16 vCPUs (AMD EPYC).", "Our DFT code, PBEsol+U single point with band energies, 3 runs (22 atoms, 144 k-points, spin-polarised): from 15 s (bands at 20 k-points) to 26 s (bands at 86 k-points) on 16 vCPUs (AMD EPYC), summing to 63 s.", "Our DFT code, PBEsol+U DFPT permittivity and Born charges with their ground state (22 atoms, 60 k-points, 96-point k-mesh for the field's response in a reduced basis, spin-polarised): 9.1 min on 16 vCPUs (Intel Xeon).", "phonopy, phonon spectrum and thermal properties from given force constants (11 atoms): 4 s on 4 vCPUs (AMD EPYC).", "phonopy, phonon density of states from given force constants (11 atoms): 2 s on 4 vCPUs (AMD EPYC).", "phonopy, phonon dispersion from given force constants (11 atoms): 2 s on 4 vCPUs (AMD EPYC).", "Together these used 44 vCPU-hours."]}}